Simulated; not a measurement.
{"formula": "ZnO", "space_group": "F-43m", "property": "lattice thermal conductivity", "of": {"temperature_K": 300}, "method": {"name": "the phonons' Boltzmann equation with three-phonon, four-phonon and isotope scattering, and wave-like tunnelling between branches, on forces from r²SCAN", "program": "The DFT code, phono3py 4.13 and FourPhonon 1.3, with our own scripts for the force constants", "known_error": "In our test of r²SCAN near 300 K on 44 crystals that are bonded in three dimensions, it lay typically 13% above single crystals' measured values and 50% above polycrystals', and one in ten was off by a factor of 2."}, "notes": ["The conductivity is a mean over directions, for the perfect lattice as it is at 0 K, whether or not that survives to this temperature.", "The force constants were fitted to the forces in 76 randomly displaced supercells, with Born charges found by perturbation theory with r²SCAN.", "The strongest bonds set the cubic forces' share, which says little of a loosely held atom.", "The carriers' medians are weighted by the heat that each mode carries, and that of the free path needn't be the product of the other two. These medians follow whichever modes still carry the heat, so more scattering can raise them.", "Branches are counted from the lowest at each wavevector.", "The phonons' mesh has 9,261 wavevectors, and a listed mode's share of the heat is that of all its equivalent wavevectors together. The modes nearest Γ also stand for the longer waves that the mesh misses, so their shares, and those of the lowest frequencies, depend on the mesh.", "Tunnelling between branches is in the conductivity, and is left out of the shares of the heat and of the medians. Tunnelling isn't calculated again for any figure in grains, with one isotope or without four-phonon scattering.", "The grains' walls are taken to scatter every phonon.", "Wavevectors q are in the reciprocal axes of the conventional cell.", "The remaining notes are on the crystal's structure and ground state.", "A real form can lie above another if it is made at high pressure or temperature. DFT can also misrank two forms, as r²SCAN puts rutile above anatase, and hcp Co above bcc.", "The gap of an oxide of Zn, Cd, In or tetravalent Sn in r²SCAN is often half the real one."], "caution": "The crystal's structure or ground state is in some doubt; see the notes after the results.", "structure": {"cell": {"a": 4.553}, "sites": [["Zn", "4a", 0, 0, 0], ["O", "4c", 0.25, 0.25, 0.25]], "relaxed_in": "r²SCAN", "starting_structure": "a calculated one from the Materials Project"}, "values": {"conductivity_W_per_m_K": 53, "isotopically_pure_conductivity_W_per_m_K": 60, "conductivity_in_100_nm_grains_W_per_m_K": 24, "lattice_thermal_diffusivity_mm2_per_s": 19, "isochoric_heat_capacity_MJ_per_m3_K": 2.81, "heat_carriers": {"median_free_path_nm": 120, "median_speed_km_per_s": 3.0, "median_lifetime_ps": 36, "percent_of_heat_capacity_that_carries_half_the_heat": 2.2}, "frequency_below_which_heat_is_carried_cm-1": {"50%": 76, "90%": 153}, "percent_of_heat_by_frequency_cm-1": {"0 to 40": 13, "40 to 60": 22, "60 to 80": 18, "80 to 100": 15, "100 to 120": 10, "120 to 140": 8, "140 to 160": 5, "160 to 180": 3, "180 to 200": 2, "over 200": 5}, "percent_of_heat_by_branch": {"1": 27, "2": 36, "3": 34, "4": 1, "5": 2, "6": 0}, "modes_that_carry_the_most_heat": [{"branch": 3, "at": "q = (2/21, 2/21, 0)", "equivalent_wavevectors": 12, "frequency_cm-1": 59, "speed_km_per_s": 5.9, "lifetime_ps": 240, "percent_of_heat": 5.2}, {"branch": 3, "at": "q = (1/7, 1/21, 1/21)", "equivalent_wavevectors": 24, "frequency_cm-1": 70, "speed_km_per_s": 6.2, "lifetime_ps": 120, "percent_of_heat": 5.0}, {"branch": 3, "at": "q = (1/21, 1/21, 1/21)", "equivalent_wavevectors": 8, "frequency_cm-1": 41, "speed_km_per_s": 6.8, "lifetime_ps": 200, "percent_of_heat": 4.9}, {"branch": 3, "at": "q = (2/21, 0, 0)", "equivalent_wavevectors": 6, "frequency_cm-1": 39, "speed_km_per_s": 5.6, "lifetime_ps": 250, "percent_of_heat": 2.9}, {"branch": 1, "at": "q = (1/7, 1/21, 1/21)", "equivalent_wavevectors": 24, "frequency_cm-1": 32, "speed_km_per_s": 3.0, "lifetime_ps": 180, "percent_of_heat": 1.7}, {"branch": 2, "at": "q = (5/21, 1/7, 1/21)", "equivalent_wavevectors": 48, "frequency_cm-1": 67, "speed_km_per_s": 3.6, "lifetime_ps": 62, "percent_of_heat": 1.6}, {"branch": 2, "at": "q = (1/7, 1/7, 1/21)", "equivalent_wavevectors": 24, "frequency_cm-1": 50, "speed_km_per_s": 4.3, "lifetime_ps": 82, "percent_of_heat": 1.5}, {"branch": 1, "at": "q = (2/21, 0, 0)", "equivalent_wavevectors": 6, "frequency_cm-1": 20, "speed_km_per_s": 3.0, "lifetime_ps": 410, "percent_of_heat": 1.3}], "heat_capacity_weighted_anharmonic_linewidth_percent_of_frequency": 0.72, "cubic_forces_at_classical_thermal_displacements_percent_of_harmonic": 23, "four_phonon_percent_of_heat_carrying_phonons_scattering": 14, "tunnelling_percent_of_conductivity": 1}, "measured": ["Measured on ZnO (hexagonal, P63mc): thermal conductivity 54 W/(m K) (300 K, mean over crystal axes).", "Measured on ZnO (P63mc): thermal conductivity 0.6 W/(cm K).", "Measured on ZnO (P63mc): thermal conductivity 60 W/(m K) (300 K)."], "ground_state": {"method": "r²SCAN", "program": "dft", "energy_above_hull_meV_per_atom": 9, "magnetic_order": "none"}, "notes_on_the_results": {"notes": ["The conductivity would be 18% higher without four-phonon scattering, and 4% lower in the relaxation-time approximation.", "Our own correction for the longest sound waves, which phono3py's mesh samples poorly, gives 7% of the conductivity.", "A separate calculation of its harmonic spectrum, by frozen waves, found no imaginary mode at its own wavevectors.", "The remaining notes are on the crystal's structure and ground state.", "The crystal lies 9 meV per atom above another structure of this formula, a measured one (COD 2300450) in space group P6_3mc."]}, "run_times": {"this_property": ["Drawing of randomly displaced supercells: 1 s on 4 vCPUs (AMD EPYC).", "r²SCAN single point, 80 runs: from 4 s (18 atoms, 20 k-points) to 40 s (32 atoms, 12 k-points) on 4 vCPUs, summing to 17 min.", "r²SCAN DFPT permittivity and Born charges with their ground state (2 atoms, 10×10×10 k-mesh, 10×10×10 k-mesh for the density and further k-points of its own for the field's response): 15 s on 4 vCPUs (Intel Xeon Platinum 8488C).", "phono3py and FourPhonon, phonon Boltzmann transport with three-phonon scattering and randomly sampled four-phonon processes, after a fit of force constants to given forces (2 atoms, 9,261 three-phonon q-points): 2.5 min on 16 vCPUs (AMD EPYC).", "Together these used 1.8 vCPU-hours."]}}